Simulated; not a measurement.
{"formula": "ScTi2Ga4", "space_group": "I4/mmm", "property": "phonon-limited electrical resistivity", "method": {"name": "An attempt at harmonic phonons and their coupling to each spin's electrons by linear response in PBEsol, without spin–orbit coupling", "program": "dft", "known_error": "It leaves out magnons and disorder of the spins, and in our tests it gave 0.24 to 0.79 times the measured resistivities of seven magnets that are ordered at 300 K, and Fe's current a polarisation of 21%, against 77% measured in a film (arXiv:2412.20531)."}, "notes": ["It's in PBEsol since we don't run r²SCAN's linear response on magnets.", "The remaining notes are on the crystal's structure and ground state.", "r²SCAN can give a metal moments that are too large, or that the real one lacks, and can choose the wrong order."], "structure": {"cell": {"a": 6.546, "c": 5.494}, "sites": [["Sc", "2a", 0, 0, 0], ["Ti", "4d", 0, 0.5, 0.25], ["Ga", "8h", 0.3017, 0.3017, 0]], "relaxed_in": "r²SCAN", "starting_structure": "a calculated one from the Materials Project"}, "values": {"resistivity_300K_microohm_cm": null}, "ground_state": {"method": "r²SCAN", "program": "dft", "energy_above_hull_meV_per_atom": 0, "magnetic_order": "antiferromagnetic"}, "notes_on_the_results": {"notes": ["No value is given. PBEsol loses its moments, so the response would be of another state than the ground state's. Either state may be the real one."]}, "run_times": {"this_property": ["PBEsol single point, 3 runs (14 atoms): from 6 s (48 k-points, spin-polarised) to 32 s (384 k-points, spin-polarised) on 4 vCPUs, summing to 55 s.", "PBEsol relaxation (14 atoms, 160 k-points, 5 steps): 18 s on 4 vCPUs (AMD EPYC).", "Together these used 4.9 vCPU-minutes."]}}